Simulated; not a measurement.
{"formula": "Nd10OSe14", "space_group": "I4_1/acd", "property": "a calculation that gave no result", "of": "the gap and the moments in a hybrid functional", "method": {"name": "a hybrid functional, starting from the crystal as relaxed in r²SCAN+rVV10", "program": "The DFT code for the ground state", "settings": {"hybrid": "r2SCANh"}, "in_general": "Bands and any moments are made self-consistent in the hybrid from the ground state's magnetic order, with atoms held and without spin–orbit coupling. The less a crystal screens, the more exact exchange it needs. In our tests against 125 nonmagnetic solids' measured gaps, HSE06 was mostly nearer where PBE0 gave under 5 eV, which averaged 0.5 too wide. PBE0 was nearer above. Beyond 6.5 eV both fell short. The DFT code gives the levels and the moments, and our own scripts find the band edges among them.", "caveats": ["Our PAW files hold the 4f electrons of Nd in the core, as those of a trivalent ion, so its 4f moments and levels are left out unless a method treats that shell by name."]}, "notes": ["Its times may leave out other runs that it had begun."], "structure": {"origin_choice": 2, "cell": {"a": 15.652, "c": 20.69}, "sites": [["Nd", "16f", 0.1336, 0.3836, 0.125], ["Nd", "32g", 0.0048, 0.1209, 0.8097], ["Nd", "32g", 0.1298, 0.0271, 0.0474], ["O", "8a", 0, 0.25, 0.375], ["Se", "16e", 0.3541, 0, 0.25], ["Se", "32g", 0.0225, 0.1185, 0.5024], ["Se", "32g", 0.0386, 0.0705, 0.1717], ["Se", "32g", 0.1566, 0.0713, 0.9071]], "relaxed_in": "r²SCAN+rVV10", "starting_structure": "a measured one from the Crystallography Open Database"}, "notes_on_the_results": {"notes": ["For this cell, the quick way to the hybrid's levels needs more memory than its run had here, and the other way might outlast the hours that it's given."]}, "run_times": {"this_calculation": ["The DFT code, check of an input that wasn't run, unfinished, 2 runs: 12 to 14 s each on 32 vCPUs (AMD EPYC)."]}}